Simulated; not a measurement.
{"formula": "Ta4ZnC3", "space_group": "P6_3/mmc", "property": "Bader charges", "method": {"name": "r²SCAN, with Bader's analysis of the density", "program": "our DFT code", "known_error": "In our tests on over 100 crystals, our DFT code's and VASP's mean charges of an element differed by 0.01 e in the median, and by about 0.3 e at most, in perchlorates, where our DFT code's match a calculation with all the electrons."}, "notes": ["Sites are numbered by element in the order of the structure's list, and are given only where an element's atoms differ by 0.05 e or more.", "A Bader charge is not an oxidation state: in a salt it's usually smaller, and in an alloy it also counts how the atoms share the space.", "Our own script averages the atoms' charges, and gives any maximum of the density on a bond between two like atoms of a non-metal or metalloid to those atoms.", "Electrons between the atoms, as in an electride, count as an atom's unless the density has a maximum there.", "The values leave out spin–orbit coupling."], "values": {"mean_charges_e": {"Ta": 1.65, "Zn": -0.56, "C": -2.01}, "charges_of_unlike_sites_e": {"Ta1": 1.31, "Ta2": 1.99, "C1": -1.96, "C2": -2.03}, "mean_basin_volumes_Å3": {"Ta": 12.5, "Zn": 17.6, "C": 11.3}}, "structure": {"cell": {"a": 3.125, "c": 23.949}, "sites": [["Ta", "4e", 0, 0, 0.1591], ["Ta", "4f", "1/3", "2/3", 0.0559], ["Zn", "2c", "1/3", "2/3", 0.25], ["C", "2a", 0, 0, 0], ["C", "4f", "1/3", "2/3", 0.6096]], "relaxed_in": "r²SCAN", "starting_structure": "a calculated one from the Open Quantum Materials Database"}, "ground_state": {"method": "r²SCAN", "program": "our DFT code", "energy_above_hull_meV_per_atom": 21, "magnetic_order": "none"}, "run_times": {"this_property": ["Our DFT code, r²SCAN single point with Bader charges (16 atoms, 768 k-points): 18 s on 16 vCPUs (AMD EPYC)."]}}